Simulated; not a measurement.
{"formula": "Mg3RhPd2", "space_group": "P4/mmm", "property": "optical response and colour of a metal", "method": {"name": "r²SCAN", "program": "dft", "known_error": "In our tests on 21 metals, its reflectance near 633 nm missed the measured one by 4 percentage points in the median, but by 19 to 28 in copper, TiN and AuAl₂, and in an earlier test by 38 in VN."}, "notes": ["The spectrum is that of independent particles, without local fields or spin–orbit coupling. The free electrons' damping isn't calculated, but taken as 0.1 eV. The transitions between bands are smeared by 0.1 eV, and their lifetimes, which would smooth peaks and dips, are left out.", "A reflectance is a flat surface's at normal incidence, and the colour is that of its mirror reflection in daylight. They and ε are means over polarisations. The film is free-standing and has that mean ε, and the sunlight is AM1.5G. The sphere is far smaller than the wavelength, and a value for a range is a mean over photon energy.", "The lowest plasmon is taken as the first energy at which ε₁ rises through zero with an ε₂ under 2, or under 5 if that zero is sharp. The strongest peak of energy loss can lie far higher. Over 8 eV ε₁ often grazes zero, so the plasmon can be many eV wide, and another zero could have counted. Its energy hasn't been tested against measurement."], "values": {"unscreened_plasma_energy_of_free_electrons_eV": 5.25, "least_unscreened_plasma_energy_over_polarisations_eV": 5.16, "polarisation_of_plasmon_and_onset": "none, as they are those of the mean ε", "lowest_plasmon_eV": 14.7, "interband_onset_eV": null, "reflectance_percent": {"450 nm": 53, "550 nm": 62, "633 nm": 68, "650 nm": 69}, "permittivity_at_633_nm": {"ε1": -11, "ε2": 13}, "interband_ε2": {"0.5 eV": 58, "0.75 eV": 42, "1 eV": 33, "1.25 eV": 26, "1.5 eV": 22, "2 eV": 13, "3 eV": 8.2, "5 eV": 4.5}, "plasmonic_quality_−ε1/ε2_at_633_nm": 0.85, "colour_CIELAB": {"L*": 83, "a*": 2, "b*": 8, "C*": 8}, "sunlight_absorbed_by_an_opaque_piece_percent": 32, "daylight_through_a_10_nm_film_percent": 35, "width_of_hyperbolic_range_eV": 0.0, "absorption_of_a_small_sphere_in_water_um2_per_um3": {"400 to 700 nm": 25, "700 to 1350 nm": 4.5}, "mean_interband_ε2_from_800_to_2500_nm": 34}, "structure": {"cell": {"a": 3.145, "c": 9.285}, "sites": [["Mg", "1a", 0, 0, 0], ["Mg", "2g", 0, 0, 0.3412], ["Rh", "1d", 0.5, 0.5, 0.5], ["Pd", "2h", 0.5, 0.5, 0.1678]], "relaxed_in": "r²SCAN", "starting_structure": "a calculated one from the Alexandria database"}, "ground_state": {"method": "r²SCAN", "program": "dft", "energy_above_hull_meV_per_atom": 9, "magnetic_order": "none"}, "notes_on_the_results": {"notes": ["The free electrons' plasma energy is 5.25 eV (5.3 across c and 5.2 along c). The mean ε₁ first rises through zero at 6.59 eV, but with an ε₂ of 2.3 that is too damped to count as a plasmon. With such a loss a zero counts only if its width is under a fifth of its energy, and this one's width is 5.05 eV. The lowest zero that is sharp, or has little loss, is the plasmon at 14.70 eV.", "The mean ε₂ of the transitions between bands is already over 1 at 0.3 eV, the lowest energy that is looked at, so no onset is given. A clear window, in which it stays under 1 just above the plasmon, is looked for only where the plasmon lies under 5 eV.", "The absorption of a small sphere of it in water has no strong, clear peak between 0.5 and 5 eV, but rises to 107 μm² per μm³ by 5 eV. The sphere's plasmon needs ε₁ near −3.5 and a small ε₂.", "From 6.55 eV to 6.62 eV, ε₁ is negative for one polarisation and positive for another. But to count as hyperbolic it has to be larger in size than ε₂ in both, and no such range is 0.05 eV wide. Within that stretch it comes nearest at 6.58 eV, where ε is −0.04 + 2.3i across c and 0.04 + 2.3i along c.", "The remaining notes are on the crystal's structure and ground state.", "The crystal lies 9 meV per atom above another structure of this formula, one built by analogy with a form of Mg₃RhCd₂, in space group Cmmm."]}, "run_times": {"this_property": ["r²SCAN single point with independent-particle optics (6 atoms, 600 k-points, 300-point k-mesh for the optics, 88 bands, k·p interpolation between the k-points): 49 s on 4 vCPUs (AMD EPYC)."]}}